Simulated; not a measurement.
{"formula": "Ag2InAlSe4", "space_group": "I-4", "property": "piezoelectric response", "method": {"name": "r²SCAN+rVV10, from the Berry phases and stresses of strained cells, the Born charges and the vibrations at Γ, at 0 K, with the response to a field in r²SCAN", "program": "dft", "known_error": "In our tests of r²SCAN on three crystals like wurtzite, d₃₃ was 2 to 20% from the measured one, and a soft crystal's coefficients, or those whose electrons' and atoms' parts largely cancel, can be much further off."}, "notes": ["The coefficients are the independent ones of one domain, in Voigt's notation, with x along a and y in the plane of a and b. e is for a held strain, and d for a free crystal.", "The remaining notes are on the crystal's structure and ground state.", "r²SCAN+rVV10 puts Cu's and Ag's filled d levels too high, so such a compound's gap is typically 0.6 to 1.1 eV too narrow, and can close."], "caution": "Some of these results are doubtful; see the notes after them.", "values": {"largest_longitudinal_e_C_per_m2": 0.31, "largest_longitudinal_d_pC_per_N": 9.2, "largest_shear_d_pC_per_N": 20.4, "size_of_hydrostatic_d_pC_per_N": 0.0, "largest_longitudinal_g_mV_m_per_N": 103, "largest_thickness_coupling_k2_percent": 1.4, "largest_shear_thickness_coupling_k2_percent": null, "largest_clamped_film_e31f_C_per_m2": 0.39, "largest_harvesting_figure_GPa": 1.8, "e_C_per_m2": {"e14": 0.33, "e15": -0.01, "e31": -0.03, "e36": 0.15}, "d_pC_per_N": {"d14": 20.4, "d15": -0.5, "d31": -1.6, "d36": 7.0}, "elastic_constants_GPa": {"C11": 72.4, "C12": 52.0, "C13": 51.9, "C33": 65.3, "C44": 16.1, "C66": 21.8, "C16": 0.4}}, "structure": {"cell": {"a": 6.049, "c": 11.323}, "sites": [["Ag", "2a", 0, 0, 0], ["Ag", "2c", 0, 0.5, 0.25], ["In", "2b", 0, 0, 0.5], ["Al", "2d", 0, 0.5, 0.75], ["Se", "8g", 0.2292, 0.2652, 0.632]], "relaxed_in": "r²SCAN+rVV10", "starting_structure": "a calculated one from the Materials Project"}, "ground_state": {"method": "r²SCAN+rVV10", "program": "dft", "energy_above_hull_meV_per_atom": 1, "magnetic_order": "none"}, "notes_on_the_results": {"notes": ["The longitudinal e is largest in size along (x, y, z) = (0.58, 0.58, 0.58), at +0.31 C/m². Of that, −0.66 comes from the electrons with the atoms held, and +0.97 from the atoms' shifts.", "A plate's most nearly longitudinal thickness vibration has a coupling k² of up to 1.4%, with the plate's normal along (x, y, z) = (0.55, 0.59, 0.59). Along it, the static permittivity with the cell held is 9.6, and the stiffness against stretching is 82 GPa. A shear thickness vibration's k² is too unsure to count as a result, since a small error in the forces would change it by more than a quarter.", "In a film that its substrate holds in the plane, the transverse coefficient e₃₁,f, which is the charge on its faces for a stretch in the plane, is up to 0.39 C/m² in size, with the film's normal along (x, y, z) = (0.52, 0.60, 0.61). The harvesting figure e₃₁,f²/ε is up to 1.8 GPa, with the normal along (x, y, z) = (0.52, 0.60, 0.61), where the film's relative permittivity is 9.8.", "In size, the largest longitudinal d is 9.2 pC/N, along (x, y, z) = (0.55, 0.60, 0.58). The largest voltage coefficient g of a plate with electrodes on its faces, which is d over the free crystal's permittivity, both along its normal, is 103 mV m/N, along (x, y, z) = (0.55, 0.60, 0.58). The largest shear coefficient of any cut is 20.4 pC/N in size, with the field along a, and the shear in the plane normal to the field. The crystal isn't polar, so an equal pressure on all sides gives no polarisation.", "Those oversensitive figures came out as follows: the shear k² 7.3%."]}, "run_times": {"this_property": ["r²SCAN+rVV10 finite-difference Γ-point phonons with their ground state (8 atoms, 5×5×5 k-mesh): 3.2 min on 16 vCPUs (AMD EPYC).", "r²SCAN DFPT permittivity and Born charges with their ground state (8 atoms, 5×5×5 k-mesh, 6×6×6 k-mesh for the field's response in a reduced basis): 99 s on 16 vCPUs (AMD EPYC).", "r²SCAN+rVV10 single point with Berry-phase polarisation, 3 runs (8 atoms, 6×6×6 k-mesh): 1.7 to 2.3 min each on 4 vCPUs (Intel Xeon), summing to 6.1 min.", "r²SCAN+rVV10 single point with Berry-phase polarisation, 2 runs (8 atoms, 6×6×6 k-mesh): 32 to 51 s each on 16 vCPUs (AMD EPYC).", "Together these used 2.1 vCPU-hours."]}}